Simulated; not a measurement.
{"formula": "Sc2Mg7", "space_group": "P-31m", "property": "magnetic moments under pressure", "method": {"name": "r²SCAN, from cells of slightly less and more volume with the shape and atoms relaxed, at 0 K", "program": "dft", "known_error": "In our tests of r²SCAN on three strongly magnetic metals, the net moment's fall with pressure was within 12% of the measured one in two of them, but three times too small in YFe₂, and in 29 crystals whose d ln m/d ln V was 1 or more, another meta-GGA found no magnetic order in half, and typically differed by a factor of two in the rest."}, "caution": "The crystal's structure or ground state is in some doubt; see the notes after the results.", "values": {"log_moment_slope_with_log_volume": 1.7, "hydrostatic_bulk_modulus_GPa": 42.1}, "structure": {"cell": {"a": 5.579, "c": 7.769}, "sites": [["Sc", "2c", "1/3", "2/3", 0], ["Mg", "1a", 0, 0, 0], ["Mg", "6k", 0.3295, 0, 0.3323]], "relaxed_in": "r²SCAN", "starting_structure": "a calculated one from the Alexandria database"}, "ground_state": {"method": "r²SCAN", "program": "dft", "energy_above_hull_meV_per_atom": 48, "magnetic_order": "antiferromagnetic", "kind_of_order_is_decided_in_this_method": false}, "notes_on_the_results": {"notes": ["With 2% less and more volume (steps of 0.02 in ln V), and the shape and atoms relaxed, in the same magnetic order, the pressure changes by +0.87 and −0.81 GPa, which is a bulk modulus of 42.1 GPa. Each 1% of volume changes a by 0.34% and c by 0.31%.", "The integral of the spin density's size, which is 0.13 μB per atom, changes by −3.62% when squeezed and by +3.16% when stretched, so d ln m/d ln V is 1.70.", "The remaining notes are on the crystal's structure and ground state.", "The magnetic order is undecided, since the lowest states are too close to rank with confidence. DFT often gives a metal weak moments that the real one lacks, so this one's may not be real."]}, "run_times": {"this_property": ["r²SCAN relaxation in a fixed cell, 7 runs (18 atoms, 216 k-points, spin-polarised): from 38 s (1 step) to 1.7 min (3 steps) on 16 vCPUs (AMD EPYC), summing to 8.0 min."]}}